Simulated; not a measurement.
{"material": "amorphous Al₀.₉Ba₀.₁O₁.₀₅N₀.₂₆ on GaN", "family": "amorphous insulators on GaN and silicon carbide", "design": {"channel": "GaN", "host": "Al", "guest": "Ba", "share": 0.1, "nitrogen": 0.2}, "what": "one periodic stack of amorphous Al₀.₉Ba₀.₁O₁.₀₅N₀.₂₆ and GaN(0001), with two interfaces", "formula": "Al51Ba6Ga120H18N137O66", "method": "Quenched from the melt with the learned potential PET-MAD, and partly relaxed in r²SCAN with the channel's inner planes held. The barriers use this stack's line-up, HSE06 edges for the channel, and dielectric-dependent PBE0 edges for the vibrating glass. The channel is two mirrored halves, whose backs are capped with hydrogen and face each other across a gap.", "check_against_measurements": {"summary": "Barriers for holes were compared with 18 photoemission values from three groups, mostly of simple oxides on GaN. A change of insulator within one group's values was 0.63 eV off, against 1.03 eV for predicting no change, but among the metal oxides alone it was hardly better than predicting no change. Barriers for electrons failed the same check (1.6 eV off, no better than no change), and oxynitrides, the interface's own dipole and the other properties are unchecked.", "properties": {"barrier for holes": {"bar": "missed, with an error in a change of 0.63 eV, where 0.5 was allowed and predicting no change gives 1.03", "least_change_taken_as_resolved": "0.65 eV"}}, "failed": {"barrier for electrons": "an error in a change of 1.63 eV, against a bar of 0.50 and 1.60 for predicting no change"}}, "known_limit": "Against 12 measured cases on GaN and SiC, ten of this method's conduction edges were within about 0.8 eV, as often high as low. MgO's was about 3 eV too low, and that of an oxide of Al and Ti 1.5 eV too high. So a change in the barrier for electrons between insulators was no better than predicting none.", "caveats": ["By our own rule, a cell is partly crystallised if its cations' strongest Bragg peak is over half a perfect crystal's. Glassy ones have 0.15 to 0.4 of it, and some lie between.", "The hybrid's gaps of these glasses can miss those of real films by about 2 eV either way. Silica's is 9.9 eV against a measured 8.9 (Afanas'ev and Stesmans, 2000), and MgO's barriers on GaN are 2.3 eV for holes and 0.1 for electrons, against a measured 1.2 and 2.8 (Supardan and colleagues, 2019)."], "against_photoemission": "This very pair wasn't compared. In the check's Al₂O₃ on GaN, the insulator's conduction edge over the channel's valence edge is 0.13 eV above the median of 3 series of measurements (whose values span 0.8 eV), and the barrier for holes is within 0.1 eV of the median of 2 series of measurements (whose values span 0.8 eV). Nitrogen moves the valence edge, and this design may miss by another amount.", "quench_ps": 14.1, "partly_crystallised": false, "strongest_bragg_peak_of_the_cations": 0.188, "barriers_ev": {"electrons": 2.222, "holes": 0.041}, "r2scan_gap_at_one_k_point_ev": 0.611, "largest_force_left_ev_angstrom": 0.11, "structure_from_learned_potential": {"lattice_angstrom": [[9.567, 5.524, 0.0], [-9.567, 5.524, 0.0], [0.0, 0.0, 47.963]], "sites_fractional": [["Ga", 0.9994, 0.4971, 0.584], ["Ga", 0.1734, 0.8332, 0.5842], ["Ga", 0.0083, 0.9982, 0.5863], ["Ga", 0.1671, 0.3301, 0.5857], ["Ga", 0.3367, 0.6645, 0.5842], ["Ga", 0.3351, 0.165, 0.5873], ["Ga", 0.5007, 0.4961, 0.5845], ["Ga", 0.6689, 0.8332, 0.5838], ["Ga", 0.4997, 0.9962, 0.5847], ["Ga", 0.666, 0.3297, 0.5851], ["Ga", 0.8354, 0.6644, 0.583], ["Ga", 0.8346, 0.164, 0.5826], ["N", 0.1678, 0.6626, 0.5722], ["N", 0.3359, 0.0009, 0.5708], ["N", 0.1696, 0.168, 0.572], ["N", 0.332, 0.4958, 0.5721], ["N", 0.5013, 0.8284, 0.5707], ["N", 0.501, 0.3307, 0.5715], ["N", 0.6674, 0.6649, 0.5711], ["N", 0.8383, 0.999, 0.5719], ["N", 0.6691, 0.1653, 0.5712], ["N", 0.8338, 0.4962, 0.571], ["N", 0.0038, 0.8298, 0.5715], ["N", 0.0027, 0.3317, 0.572], ["Ga", 0.1669, 0.6667, 0.5308], ["Ga", 0.3339, 0.0011, 0.5308], ["Ga", 0.1677, 0.1669, 0.5313], ["Ga", 0.3331, 0.4993, 0.5309], ["Ga", 0.5002, 0.8331, 0.5304], ["Ga", 0.4995, 0.3322, 0.5311], ["Ga", 0.6663, 0.6662, 0.5305], ["Ga", 0.8345, 0.9995, 0.5307], ["Ga", 0.6663, 0.1665, 0.5306], ["Ga", 0.8327, 0.4989, 0.5304], ["Ga", 0.0008, 0.8333, 0.5308], ["Ga", 0.0011, 0.3333, 0.5306], ["N", 0.0, 0.5, 0.5175], ["N", 0.1667, 0.8333, 0.5175], ["N", 0.0, 0.0, 0.5175], ["N", 0.1667, 0.3333, 0.5175], ["N", 0.3333, 0.6667, 0.5175], ["N", 0.3333, 0.1667, 0.5175], ["N", 0.5, 0.5, 0.5175], ["N", 0.6667, 0.8333, 0.5175], ["N", 0.5, 0.0, 0.5175], ["N", 0.6667, 0.3333, 0.5175], ["N", 0.8333, 0.6667, 0.5175], ["N", 0.8333, 0.1667, 0.5175], ["Ga", 0.0, 0.5, 0.4767], ["Ga", 0.1667, 0.8333, 0.4767], ["Ga", 0.0, 0.0, 0.4767], ["Ga", 0.1667, 0.3333, 0.4767], ["Ga", 0.3333, 0.6667, 0.4767], ["Ga", 0.3333, 0.1667, 0.4767], ["Ga", 0.5, 0.5, 0.4767], ["Ga", 0.6667, 0.8333, 0.4767], ["Ga", 0.5, 0.0, 0.4767], ["Ga", 0.6667, 0.3333, 0.4767], ["Ga", 0.8333, 0.6667, 0.4767], ["Ga", 0.8333, 0.1667, 0.4767], ["N", 0.1667, 0.6667, 0.4633], ["N", 0.3333, 1.0, 0.4633], ["N", 0.1667, 0.1667, 0.4633], ["N", 0.3333, 0.5, 0.4633], ["N", 0.5, 0.8333, 0.4633], ["N", 0.5, 0.3333, 0.4633], ["N", 0.6667, 0.6667, 0.4633], ["N", 0.8333, 1.0, 0.4633], ["N", 0.6667, 0.1667, 0.4633], ["N", 0.8333, 0.5, 0.4633], ["N", 0.0, 0.8333, 0.4633], ["N", 1.0, 0.3333, 0.4633], ["Ga", 0.1667, 0.6667, 0.4225], ["Ga", 0.3333, 1.0, 0.4225], ["Ga", 0.1667, 0.1667, 0.4225], ["Ga", 0.3333, 0.5, 0.4225], ["Ga", 0.5, 0.8333, 0.4225], ["Ga", 0.5, 0.3333, 0.4225], ["Ga", 0.6667, 0.6667, 0.4225], ["Ga", 0.8333, 1.0, 0.4225], ["Ga", 0.6667, 0.1667, 0.4225], ["Ga", 0.8333, 0.5, 0.4225], ["Ga", 0.0, 0.8333, 0.4225], ["Ga", 1.0, 0.3333, 0.4225], ["N", 0.0, 0.5, 0.4092], ["N", 0.1667, 0.8333, 0.4092], ["N", 0.0, 0.0, 0.4092], ["N", 0.1667, 0.3333, 0.4092], ["N", 0.3333, 0.6667, 0.4092], ["N", 0.3333, 0.1667, 0.4092], ["N", 0.5, 0.5, 0.4092], ["N", 0.6667, 0.8333, 0.4092], ["N", 0.5, 0.0, 0.4092], ["N", 0.6667, 0.3333, 0.4092], ["N", 0.8333, 0.6667, 0.4092], ["N", 0.8333, 0.1667, 0.4092], ["Ga", 0.0, 0.5, 0.3684], ["Ga", 0.1667, 0.8333, 0.3684], ["Ga", 0.0, 0.0, 0.3684], ["Ga", 0.1667, 0.3333, 0.3684], ["Ga", 0.3333, 0.6667, 0.3684], ["Ga", 0.3333, 0.1667, 0.3684], ["Ga", 0.5, 0.5, 0.3684], ["Ga", 0.6667, 0.8333, 0.3684], ["Ga", 0.5, 0.0, 0.3684], ["Ga", 0.6667, 0.3333, 0.3684], ["Ga", 0.8333, 0.6667, 0.3684], ["Ga", 0.8333, 0.1667, 0.3684], ["N", 0.1667, 0.6667, 0.355], ["N", 0.3333, 1.0, 0.355], ["N", 0.1667, 0.1667, 0.355], ["N", 0.3333, 0.5, 0.355], ["N", 0.5, 0.8333, 0.355], ["N", 0.5, 0.3333, 0.355], ["N", 0.6667, 0.6667, 0.355], ["N", 0.8333, 1.0, 0.355], ["N", 0.6667, 0.1667, 0.355], ["N", 0.8333, 0.5, 0.355], ["N", 0.0, 0.8333, 0.355], ["N", 1.0, 0.3333, 0.355], ["H", 0.3333, 1.0, 0.3338], ["H", 0.1667, 0.1667, 0.3338], ["H", 0.3333, 0.5, 0.3338], ["H", 0.5, 0.8333, 0.3338], ["H", 0.6667, 0.6667, 0.3338], ["H", 0.6667, 0.1667, 0.3338], ["H", 0.8333, 0.5, 0.3338], ["H", 0.0, 0.8333, 0.3338], ["H", 1.0, 0.3333, 0.3338], ["Ga", 0.0049, 0.5062, 0.9973], ["Ga", 0.1687, 0.8403, 0.9988], ["Ga", 0.9927, 0.0016, 0.0001], ["Ga", 0.1707, 0.3358, 0.0007], ["Ga", 0.3363, 0.6722, 0.0026], ["Ga", 0.3336, 0.1695, 0.002], ["Ga", 0.4992, 0.5023, 0.9978], ["Ga", 0.6623, 0.8329, 0.0022], ["Ga", 0.5014, 0.0028, 0.9997], ["Ga", 0.6692, 0.3392, 0.9967], ["Ga", 0.8321, 0.67, 0.9984], ["Ga", 0.833, 0.1696, 0.0071], ["N", 0.1681, 0.6744, 0.0129], ["N", 0.3338, 0.0033, 0.0135], ["N", 0.164, 0.1668, 0.0135], ["N", 0.3346, 0.5031, 0.0142], ["N", 0.5011, 0.8379, 0.015], ["N", 0.5019, 0.3344, 0.0131], ["N", 0.6667, 0.6677, 0.0133], ["N", 0.8287, 0.0009, 0.0148], ["N", 0.6674, 0.1731, 0.0129], ["N", 0.8381, 0.5054, 0.0115], ["N", 0.9992, 0.8346, 0.0124], ["N", 0.0023, 0.3366, 0.0128], ["Ga", 0.1664, 0.668, 0.0538], ["Ga", 0.3329, 0.9998, 0.0542], ["Ga", 0.1664, 0.1666, 0.0543], ["Ga", 0.3349, 0.5006, 0.0544], ["Ga", 0.5001, 0.834, 0.055], ["Ga", 0.501, 0.3341, 0.0536], ["Ga", 0.6665, 0.6656, 0.0539], ["Ga", 0.833, 0.9987, 0.0555], ["Ga", 0.6647, 0.168, 0.0544], ["Ga", 0.8341, 0.5009, 0.0529], ["Ga", 0.9997, 0.8324, 0.0535], ["Ga", 0.0024, 0.3359, 0.0546], ["N", 0.0, 0.5, 0.0675], ["N", 0.1667, 0.8333, 0.0675], ["N", 0.0, 0.0, 0.0675], ["N", 0.1667, 0.3333, 0.0675], ["N", 0.3333, 0.6667, 0.0675], ["N", 0.3333, 0.1667, 0.0675], ["N", 0.5, 0.5, 0.0675], ["N", 0.6667, 0.8333, 0.0675], ["N", 0.5, 0.0, 0.0675], ["N", 0.6667, 0.3333, 0.0675], ["N", 0.8333, 0.6667, 0.0675], ["N", 0.8333, 0.1667, 0.0675], ["Ga", 0.0, 0.5, 0.1083], ["Ga", 0.1667, 0.8333, 0.1083], ["Ga", 0.0, 0.0, 0.1083], ["Ga", 0.1667, 0.3333, 0.1083], ["Ga", 0.3333, 0.6667, 0.1083], ["Ga", 0.3333, 0.1667, 0.1083], ["Ga", 0.5, 0.5, 0.1083], ["Ga", 0.6667, 0.8333, 0.1083], ["Ga", 0.5, 0.0, 0.1083], ["Ga", 0.6667, 0.3333, 0.1083], ["Ga", 0.8333, 0.6667, 0.1083], ["Ga", 0.8333, 0.1667, 0.1083], ["N", 0.1667, 0.6667, 0.1216], ["N", 0.3333, 1.0, 0.1216], ["N", 0.1667, 0.1667, 0.1216], ["N", 0.3333, 0.5, 0.1216], ["N", 0.5, 0.8333, 0.1216], ["N", 0.5, 0.3333, 0.1216], ["N", 0.6667, 0.6667, 0.1216], ["N", 0.8333, 1.0, 0.1216], ["N", 0.6667, 0.1667, 0.1216], ["N", 0.8333, 0.5, 0.1216], ["N", 0.0, 0.8333, 0.1216], ["N", 1.0, 0.3333, 0.1216], ["Ga", 0.1667, 0.6667, 0.1624], ["Ga", 0.3333, 1.0, 0.1624], ["Ga", 0.1667, 0.1667, 0.1624], ["Ga", 0.3333, 0.5, 0.1624], ["Ga", 0.5, 0.8333, 0.1624], ["Ga", 0.5, 0.3333, 0.1624], ["Ga", 0.6667, 0.6667, 0.1624], ["Ga", 0.8333, 1.0, 0.1624], ["Ga", 0.6667, 0.1667, 0.1624], ["Ga", 0.8333, 0.5, 0.1624], ["Ga", 0.0, 0.8333, 0.1624], ["Ga", 1.0, 0.3333, 0.1624], ["N", 0.0, 0.5, 0.1758], ["N", 0.1667, 0.8333, 0.1758], ["N", 0.0, 0.0, 0.1758], ["N", 0.1667, 0.3333, 0.1758], ["N", 0.3333, 0.6667, 0.1758], ["N", 0.3333, 0.1667, 0.1758], ["N", 0.5, 0.5, 0.1758], ["N", 0.6667, 0.8333, 0.1758], ["N", 0.5, 0.0, 0.1758], ["N", 0.6667, 0.3333, 0.1758], ["N", 0.8333, 0.6667, 0.1758], ["N", 0.8333, 0.1667, 0.1758], ["Ga", 0.0, 0.5, 0.2166], ["Ga", 0.1667, 0.8333, 0.2166], ["Ga", 0.0, 0.0, 0.2166], ["Ga", 0.1667, 0.3333, 0.2166], ["Ga", 0.3333, 0.6667, 0.2166], ["Ga", 0.3333, 0.1667, 0.2166], ["Ga", 0.5, 0.5, 0.2166], ["Ga", 0.6667, 0.8333, 0.2166], ["Ga", 0.5, 0.0, 0.2166], ["Ga", 0.6667, 0.3333, 0.2166], ["Ga", 0.8333, 0.6667, 0.2166], ["Ga", 0.8333, 0.1667, 0.2166], ["N", 0.1667, 0.6667, 0.2299], ["N", 0.3333, 1.0, 0.2299], ["N", 0.1667, 0.1667, 0.2299], ["N", 0.3333, 0.5, 0.2299], ["N", 0.5, 0.8333, 0.2299], ["N", 0.5, 0.3333, 0.2299], ["N", 0.6667, 0.6667, 0.2299], ["N", 0.8333, 1.0, 0.2299], ["N", 0.6667, 0.1667, 0.2299], ["N", 0.8333, 0.5, 0.2299], ["N", 0.0, 0.8333, 0.2299], ["N", 1.0, 0.3333, 0.2299], ["H", 0.3333, 1.0, 0.2512], ["H", 0.1667, 0.1667, 0.2512], ["H", 0.3333, 0.5, 0.2512], ["H", 0.5, 0.8333, 0.2512], ["H", 0.6667, 0.6667, 0.2512], ["H", 0.6667, 0.1667, 0.2512], ["H", 0.8333, 0.5, 0.2512], ["H", 0.0, 0.8333, 0.2512], ["H", 1.0, 0.3333, 0.2512], ["O", 0.6606, 0.4909, 0.9094], ["Al", 0.3791, 0.4821, 0.8001], ["Ba", 0.916, 0.7944, 0.7043], ["Al", 0.2886, 0.9229, 0.6912], ["O", 0.934, 0.4352, 0.7833], ["O", 0.7106, 0.8307, 0.6225], ["Al", 0.2503, 0.0521, 0.7973], ["Al", 0.5716, 0.2274, 0.6901], ["O", 0.1184, 0.5837, 0.8285], ["O", 0.8207, 0.893, 0.913], ["N", 0.9043, 0.8215, 0.8605], ["O", 0.9779, 0.5156, 0.7256], ["N", 0.0779, 0.0839, 0.7301], ["O", 0.841, 0.1659, 0.6244], ["O", 0.385, 0.8647, 0.8168], ["Ba", 0.9971, 0.6953, 0.9002], ["Al", 0.987, 0.334, 0.6395], ["O", 0.1205, 0.0516, 0.9137], ["N", 0.4941, 0.9855, 0.9615], ["Al", 0.4296, 0.9227, 0.8877], ["N", 0.5337, 0.5453, 0.7771], ["Al", 0.9679, 0.0777, 0.9116], ["Al", 0.672, 0.6603, 0.6348], ["O", 0.1699, 0.9589, 0.6729], ["Al", 0.3441, 0.3337, 0.9473], ["N", 0.9178, 0.1665, 0.7766], ["O", 0.6466, 0.1167, 0.8009], ["O", 0.997, 0.2422, 0.9197], ["O", 0.3545, 0.6747, 0.9636], ["O", 0.6242, 0.3631, 0.8107], ["O", 0.668, 0.1477, 0.6715], ["O", 0.5299, 0.8107, 0.7651], ["O", 0.208, 0.8158, 0.7199], ["O", 0.0786, 0.9254, 0.8077], ["O", 0.5629, 0.562, 0.7207], ["Al", 0.5007, 0.8337, 0.9496], ["O", 0.6765, 0.6605, 0.6703], ["Al", 0.5484, 0.4441, 0.7467], ["Al", 0.3587, 0.8331, 0.6371], ["Al", 0.6523, 0.1455, 0.6351], ["N", 0.4976, 0.4988, 0.6246], ["Al", 0.8994, 0.5291, 0.7568], ["Ba", 0.6965, 0.271, 0.8943], ["Al", 0.3415, 0.5115, 0.6383], ["N", 0.366, 0.0238, 0.9077], ["Al", 0.4845, 0.2954, 0.8323], ["N", 0.3321, 0.1672, 0.6268], ["O", 0.8686, 0.0334, 0.6705], ["Al", 0.6715, 0.5234, 0.7967], ["Al", 0.7953, 0.8862, 0.8744], ["O", 0.2089, 0.3622, 0.9621], ["Ba", 0.2592, 0.6154, 0.7147], ["N", 0.516, 0.9818, 0.6228], ["N", 0.9659, 0.9874, 0.9615], ["O", 0.2691, 0.9909, 0.7643], ["Al", 0.5009, 0.4371, 0.8911], ["O", 0.3537, 0.3012, 0.9116], ["Ba", 0.5909, 0.087, 0.7487], ["Al", 0.8051, 0.8393, 0.9481], ["Al", 0.2065, 0.5182, 0.9511], ["Al", 0.9056, 0.0497, 0.7472], ["O", 0.7124, 0.3092, 0.7127], ["N", 0.2324, 0.6833, 0.7722], ["O", 0.0558, 0.5154, 0.9612], ["Al", 0.6329, 0.7324, 0.7629], ["O", 0.7958, 0.0767, 0.7221], ["Al", 0.2938, 0.1308, 0.8944], ["Al", 0.8137, 0.6593, 0.8414], ["Al", 0.1282, 0.0136, 0.9492], ["O", 0.8644, 0.5253, 0.672], ["Al", 0.8755, 0.4217, 0.6976], ["Al", 0.3818, 0.6538, 0.8946], ["Al", 0.1846, 0.8052, 0.7558], ["O", 0.1597, 0.3706, 0.6278], ["O", 0.1329, 0.3248, 0.8683], ["N", 0.4532, 0.5602, 0.878], ["Al", 0.5365, 0.6615, 0.8468], ["O", 0.8574, 0.5424, 0.8555], ["Al", 0.1159, 0.5273, 0.7928], ["O", 0.4136, 0.2758, 0.7392], ["Al", 0.9596, 0.4668, 0.8488], ["Al", 0.8086, 0.1311, 0.688], ["Al", 0.3627, 0.0068, 0.9451], ["Al", 0.1811, 0.9921, 0.6367], ["Al", 0.9333, 0.8117, 0.7823], ["O", 0.4849, 0.2968, 0.869], ["N", 0.8839, 0.2907, 0.8356], ["O", 0.0681, 0.1728, 0.826], ["N", 0.8208, 0.8513, 0.7596], ["Al", 0.2174, 0.2598, 0.8479], ["O", 0.521, 0.3487, 0.6745], ["Ba", 0.1691, 0.1957, 0.6822], ["O", 0.1978, 0.4178, 0.7906], ["O", 0.806, 0.6274, 0.6216], ["O", 0.6904, 0.3678, 0.9592], ["N", 0.5, 0.4813, 0.9596], ["Al", 0.9647, 0.2029, 0.8505], ["O", 0.9636, 0.4657, 0.6232], ["O", 0.1634, 0.8372, 0.8547], ["Al", 0.0884, 0.3858, 0.8985], ["O", 0.9015, 0.0718, 0.8758], ["O", 0.4204, 0.6433, 0.8166], ["Al", 0.6614, 0.5001, 0.946], ["O", 0.6336, 0.5869, 0.8334], ["O", 0.2042, 0.1038, 0.8611], ["O", 0.9995, 0.7245, 0.7602], ["N", 0.6617, 0.3205, 0.6259], ["O", 0.9938, 0.4597, 0.8851], ["O", 0.3614, 0.3564, 0.826], ["O", 0.9469, 0.3178, 0.677], ["O", 0.7218, 0.4862, 0.7594], ["O", 0.2344, 0.5297, 0.915], ["Al", 0.2442, 0.1392, 0.7472], ["O", 0.8422, 0.6675, 0.8043], ["Al", 0.0888, 0.2266, 0.7905], ["Al", 0.8237, 0.4898, 0.6374], ["O", 0.3949, 0.1145, 0.8198], ["O", 0.1835, 0.8903, 0.9588], ["Al", 0.2451, 0.7535, 0.8411], ["O", 0.3038, 0.156, 0.9606], ["N", 0.019, 0.9934, 0.6252], ["O", 0.4293, 0.0794, 0.7024], ["O", 0.6536, 0.8336, 0.9626], ["O", 0.4763, 0.8204, 0.9131], ["O", 0.342, 0.6655, 0.6243], ["Al", 0.5319, 0.5186, 0.6856], ["Al", 0.493, 0.3235, 0.6368], ["Al", 0.861, 0.9871, 0.6362], ["O", 0.3335, 0.8135, 0.6726], ["O", 0.3265, 0.7476, 0.8722], ["O", 0.2227, 0.1842, 0.7825], ["Al", 0.5135, 0.0427, 0.826], ["O", 0.802, 0.6769, 0.9578], ["O", 0.3638, 0.4958, 0.6744], ["Al", 0.0776, 0.9279, 0.8465], ["Al", 0.4005, 0.7561, 0.791], ["Al", 0.8316, 0.2391, 0.7994], ["O", 0.2094, 0.8515, 0.6227], ["O", 0.5373, 0.0423, 0.8621], ["O", 0.6411, 0.8324, 0.8574]]}, "structure_after_r2scan": {"lattice_angstrom": [[9.567, 5.524, 0.0], [-9.567, 5.524, 0.0], [0.0, 0.0, 47.963]], "sites_fractional": [["Ga", 0.9981, 0.4966, 0.5844], ["Ga", 0.172, 0.833, 0.5845], ["Ga", 0.0071, 0.998, 0.5863], ["Ga", 0.1657, 0.3299, 0.5862], ["Ga", 0.3355, 0.664, 0.5846], ["Ga", 0.334, 0.1646, 0.5875], ["Ga", 0.4992, 0.4956, 0.5848], ["Ga", 0.6681, 0.8325, 0.5841], ["Ga", 0.4981, 0.9953, 0.5851], ["Ga", 0.6643, 0.3291, 0.5855], ["Ga", 0.8341, 0.6637, 0.5833], ["Ga", 0.8333, 0.164, 0.5831], ["N", 0.1668, 0.6623, 0.5723], ["N", 0.3347, 0.0002, 0.5708], ["N", 0.1685, 0.1681, 0.572], ["N", 0.3307, 0.4955, 0.5722], ["N", 0.5005, 0.8278, 0.5709], ["N", 0.5002, 0.3307, 0.5715], ["N", 0.6666, 0.6645, 0.5712], ["N", 0.8367, 0.9989, 0.5719], ["N", 0.6678, 0.1648, 0.5713], ["N", 0.8328, 0.4958, 0.5712], ["N", 0.0024, 0.8289, 0.5716], ["N", 0.0015, 0.3314, 0.5721], ["Ga", 0.1668, 0.6667, 0.531], ["Ga", 0.3339, 0.0011, 0.5309], ["Ga", 0.1676, 0.1672, 0.5315], ["Ga", 0.3328, 0.4991, 0.5311], ["Ga", 0.5002, 0.833, 0.5307], ["Ga", 0.4994, 0.3322, 0.5312], ["Ga", 0.6663, 0.6662, 0.5307], ["Ga", 0.8343, 0.9997, 0.531], ["Ga", 0.6662, 0.1665, 0.5308], ["Ga", 0.8327, 0.499, 0.5307], ["Ga", 0.0007, 0.8333, 0.5309], ["Ga", 0.0009, 0.3332, 0.5308], ["N", 0.0, 0.5, 0.5175], ["N", 0.1667, 0.8333, 0.5175], ["N", 0.0, 0.0, 0.5175], ["N", 0.1667, 0.3333, 0.5175], ["N", 0.3333, 0.6667, 0.5175], ["N", 0.3333, 0.1667, 0.5175], ["N", 0.5, 0.5, 0.5175], ["N", 0.6667, 0.8333, 0.5175], ["N", 0.5, 0.0, 0.5175], ["N", 0.6667, 0.3333, 0.5175], ["N", 0.8333, 0.6667, 0.5175], ["N", 0.8333, 0.1667, 0.5175], ["Ga", 0.0, 0.5, 0.4767], ["Ga", 0.1667, 0.8333, 0.4767], ["Ga", 0.0, 0.0, 0.4767], ["Ga", 0.1667, 0.3333, 0.4767], ["Ga", 0.3333, 0.6667, 0.4767], ["Ga", 0.3333, 0.1667, 0.4767], ["Ga", 0.5, 0.5, 0.4767], ["Ga", 0.6667, 0.8333, 0.4767], ["Ga", 0.5, 0.0, 0.4767], ["Ga", 0.6667, 0.3333, 0.4767], ["Ga", 0.8333, 0.6667, 0.4767], ["Ga", 0.8333, 0.1667, 0.4767], ["N", 0.1667, 0.6667, 0.4633], ["N", 0.3333, 1.0, 0.4633], ["N", 0.1667, 0.1667, 0.4633], ["N", 0.3333, 0.5, 0.4633], ["N", 0.5, 0.8333, 0.4633], ["N", 0.5, 0.3333, 0.4633], ["N", 0.6667, 0.6667, 0.4633], ["N", 0.8333, 1.0, 0.4633], ["N", 0.6667, 0.1667, 0.4633], ["N", 0.8333, 0.5, 0.4633], ["N", 0.0, 0.8333, 0.4633], ["N", 1.0, 0.3333, 0.4633], ["Ga", 0.1667, 0.6667, 0.4225], ["Ga", 0.3333, 1.0, 0.4225], ["Ga", 0.1667, 0.1667, 0.4225], ["Ga", 0.3333, 0.5, 0.4225], ["Ga", 0.5, 0.8333, 0.4225], ["Ga", 0.5, 0.3333, 0.4225], ["Ga", 0.6667, 0.6667, 0.4225], ["Ga", 0.8333, 1.0, 0.4225], ["Ga", 0.6667, 0.1667, 0.4225], ["Ga", 0.8333, 0.5, 0.4225], ["Ga", 0.0, 0.8333, 0.4225], ["Ga", 1.0, 0.3333, 0.4225], ["N", 0.0, 0.5, 0.4092], ["N", 0.1667, 0.8333, 0.4092], ["N", 0.0, 0.0, 0.4092], ["N", 0.1667, 0.3333, 0.4092], ["N", 0.3333, 0.6667, 0.4092], ["N", 0.3333, 0.1667, 0.4092], ["N", 0.5, 0.5, 0.4092], ["N", 0.6667, 0.8333, 0.4092], ["N", 0.5, 0.0, 0.4092], ["N", 0.6667, 0.3333, 0.4092], ["N", 0.8333, 0.6667, 0.4092], ["N", 0.8333, 0.1667, 0.4092], ["Ga", 0.0, 0.5, 0.3684], ["Ga", 0.1667, 0.8333, 0.3684], ["Ga", 0.0, 0.0, 0.3684], ["Ga", 0.1667, 0.3333, 0.3684], ["Ga", 0.3333, 0.6667, 0.3684], ["Ga", 0.3333, 0.1667, 0.3684], ["Ga", 0.5, 0.5, 0.3684], ["Ga", 0.6667, 0.8333, 0.3684], ["Ga", 0.5, 0.0, 0.3684], ["Ga", 0.6667, 0.3333, 0.3684], ["Ga", 0.8333, 0.6667, 0.3684], ["Ga", 0.8333, 0.1667, 0.3684], ["N", 0.1667, 0.6667, 0.355], ["N", 0.3333, 1.0, 0.355], ["N", 0.1667, 0.1667, 0.355], ["N", 0.3333, 0.5, 0.355], ["N", 0.5, 0.8333, 0.355], ["N", 0.5, 0.3333, 0.355], ["N", 0.6667, 0.6667, 0.355], ["N", 0.8333, 1.0, 0.355], ["N", 0.6667, 0.1667, 0.355], ["N", 0.8333, 0.5, 0.355], ["N", 0.0, 0.8333, 0.355], ["N", 1.0, 0.3333, 0.355], ["H", 0.3333, 1.0, 0.3338], ["H", 0.1667, 0.1667, 0.3338], ["H", 0.3333, 0.5, 0.3338], ["H", 0.5, 0.8333, 0.3338], ["H", 0.6667, 0.6667, 0.3338], ["H", 0.6667, 0.1667, 0.3338], ["H", 0.8333, 0.5, 0.3338], ["H", 0.0, 0.8333, 0.3338], ["H", 1.0, 0.3333, 0.3338], ["Ga", 0.0036, 0.5064, 0.9976], ["Ga", 0.1678, 0.8406, 0.9986], ["Ga", 0.9922, 0.0006, 0.0002], ["Ga", 0.1699, 0.3361, 0.0007], ["Ga", 0.3357, 0.6719, 0.0024], ["Ga", 0.3329, 0.1697, 0.0015], ["Ga", 0.4988, 0.502, 0.9978], ["Ga", 0.6614, 0.8328, 0.0019], ["Ga", 0.5002, 0.0026, 0.9995], ["Ga", 0.6689, 0.34, 0.9969], ["Ga", 0.8313, 0.67, 0.998], ["Ga", 0.8326, 0.1696, 0.0063], ["N", 0.1683, 0.6749, 0.0129], ["N", 0.3329, 0.0036, 0.0136], ["N", 0.1635, 0.1673, 0.0136], ["N", 0.3341, 0.5032, 0.0143], ["N", 0.5006, 0.8375, 0.015], ["N", 0.501, 0.334, 0.0133], ["N", 0.6665, 0.6681, 0.0133], ["N", 0.8278, 0.0009, 0.0147], ["N", 0.6671, 0.1731, 0.0128], ["N", 0.8377, 0.5063, 0.0118], ["N", 0.9985, 0.8337, 0.0126], ["N", 0.0018, 0.3366, 0.0129], ["Ga", 0.1665, 0.6684, 0.0536], ["Ga", 0.3327, 1.0, 0.054], ["Ga", 0.1665, 0.1668, 0.0542], ["Ga", 0.3347, 0.5006, 0.0543], ["Ga", 0.5001, 0.8339, 0.0548], ["Ga", 0.5007, 0.3338, 0.0536], ["Ga", 0.6665, 0.6657, 0.0537], ["Ga", 0.8327, 0.9989, 0.0552], ["Ga", 0.6648, 0.168, 0.0542], ["Ga", 0.834, 0.5013, 0.0528], ["Ga", 0.9996, 0.832, 0.0534], ["Ga", 0.002, 0.3357, 0.0544], ["N", 0.0, 0.5, 0.0675], ["N", 0.1667, 0.8333, 0.0675], ["N", 0.0, 0.0, 0.0675], ["N", 0.1667, 0.3333, 0.0675], ["N", 0.3333, 0.6667, 0.0675], ["N", 0.3333, 0.1667, 0.0675], ["N", 0.5, 0.5, 0.0675], ["N", 0.6667, 0.8333, 0.0675], ["N", 0.5, 0.0, 0.0675], ["N", 0.6667, 0.3333, 0.0675], ["N", 0.8333, 0.6667, 0.0675], ["N", 0.8333, 0.1667, 0.0675], ["Ga", 0.0, 0.5, 0.1083], ["Ga", 0.1667, 0.8333, 0.1083], ["Ga", 0.0, 0.0, 0.1083], ["Ga", 0.1667, 0.3333, 0.1083], ["Ga", 0.3333, 0.6667, 0.1083], ["Ga", 0.3333, 0.1667, 0.1083], ["Ga", 0.5, 0.5, 0.1083], ["Ga", 0.6667, 0.8333, 0.1083], ["Ga", 0.5, 0.0, 0.1083], ["Ga", 0.6667, 0.3333, 0.1083], ["Ga", 0.8333, 0.6667, 0.1083], ["Ga", 0.8333, 0.1667, 0.1083], ["N", 0.1667, 0.6667, 0.1216], ["N", 0.3333, 1.0, 0.1216], ["N", 0.1667, 0.1667, 0.1216], ["N", 0.3333, 0.5, 0.1216], ["N", 0.5, 0.8333, 0.1216], ["N", 0.5, 0.3333, 0.1216], ["N", 0.6667, 0.6667, 0.1216], ["N", 0.8333, 1.0, 0.1216], ["N", 0.6667, 0.1667, 0.1216], ["N", 0.8333, 0.5, 0.1216], ["N", 0.0, 0.8333, 0.1216], ["N", 1.0, 0.3333, 0.1216], ["Ga", 0.1667, 0.6667, 0.1624], ["Ga", 0.3333, 1.0, 0.1624], ["Ga", 0.1667, 0.1667, 0.1624], ["Ga", 0.3333, 0.5, 0.1624], ["Ga", 0.5, 0.8333, 0.1624], ["Ga", 0.5, 0.3333, 0.1624], ["Ga", 0.6667, 0.6667, 0.1624], ["Ga", 0.8333, 1.0, 0.1624], ["Ga", 0.6667, 0.1667, 0.1624], ["Ga", 0.8333, 0.5, 0.1624], ["Ga", 0.0, 0.8333, 0.1624], ["Ga", 1.0, 0.3333, 0.1624], ["N", 0.0, 0.5, 0.1758], ["N", 0.1667, 0.8333, 0.1758], ["N", 0.0, 0.0, 0.1758], ["N", 0.1667, 0.3333, 0.1758], ["N", 0.3333, 0.6667, 0.1758], ["N", 0.3333, 0.1667, 0.1758], ["N", 0.5, 0.5, 0.1758], ["N", 0.6667, 0.8333, 0.1758], ["N", 0.5, 0.0, 0.1758], ["N", 0.6667, 0.3333, 0.1758], ["N", 0.8333, 0.6667, 0.1758], ["N", 0.8333, 0.1667, 0.1758], ["Ga", 0.0, 0.5, 0.2166], ["Ga", 0.1667, 0.8333, 0.2166], ["Ga", 0.0, 0.0, 0.2166], ["Ga", 0.1667, 0.3333, 0.2166], ["Ga", 0.3333, 0.6667, 0.2166], ["Ga", 0.3333, 0.1667, 0.2166], ["Ga", 0.5, 0.5, 0.2166], ["Ga", 0.6667, 0.8333, 0.2166], ["Ga", 0.5, 0.0, 0.2166], ["Ga", 0.6667, 0.3333, 0.2166], ["Ga", 0.8333, 0.6667, 0.2166], ["Ga", 0.8333, 0.1667, 0.2166], ["N", 0.1667, 0.6667, 0.2299], ["N", 0.3333, 1.0, 0.2299], ["N", 0.1667, 0.1667, 0.2299], ["N", 0.3333, 0.5, 0.2299], ["N", 0.5, 0.8333, 0.2299], ["N", 0.5, 0.3333, 0.2299], ["N", 0.6667, 0.6667, 0.2299], ["N", 0.8333, 1.0, 0.2299], ["N", 0.6667, 0.1667, 0.2299], ["N", 0.8333, 0.5, 0.2299], ["N", 0.0, 0.8333, 0.2299], ["N", 1.0, 0.3333, 0.2299], ["H", 0.3333, 1.0, 0.2512], ["H", 0.1667, 0.1667, 0.2512], ["H", 0.3333, 0.5, 0.2512], ["H", 0.5, 0.8333, 0.2512], ["H", 0.6667, 0.6667, 0.2512], ["H", 0.6667, 0.1667, 0.2512], ["H", 0.8333, 0.5, 0.2512], ["H", 0.0, 0.8333, 0.2512], ["H", 1.0, 0.3333, 0.2512], ["O", 0.6535, 0.486, 0.9093], ["Al", 0.3701, 0.4771, 0.8003], ["Ba", 0.9146, 0.7917, 0.7064], ["Al", 0.2833, 0.9195, 0.6916], ["O", 0.9256, 0.4316, 0.7835], ["O", 0.709, 0.8282, 0.6227], ["Al", 0.24, 0.0479, 0.7972], ["Al", 0.5676, 0.2253, 0.6908], ["O", 0.1111, 0.5806, 0.8286], ["O", 0.8171, 0.8931, 0.9129], ["N", 0.8968, 0.817, 0.8607], ["O", 0.9727, 0.5134, 0.7261], ["N", 0.0679, 0.0759, 0.7302], ["O", 0.8385, 0.1672, 0.6243], ["O", 0.378, 0.8603, 0.8164], ["Ba", 0.9939, 0.6973, 0.8996], ["Al", 0.984, 0.333, 0.64], ["O", 0.1161, 0.051, 0.9134], ["N", 0.4913, 0.9838, 0.9615], ["Al", 0.4225, 0.9209, 0.8871], ["N", 0.5233, 0.5363, 0.7773], ["Al", 0.965, 0.0769, 0.9102], ["Al", 0.6687, 0.6578, 0.6354], ["O", 0.1676, 0.9592, 0.6732], ["Al", 0.3404, 0.3324, 0.9473], ["N", 0.9086, 0.1616, 0.7764], ["O", 0.6377, 0.1115, 0.8004], ["O", 0.9917, 0.2391, 0.9199], ["O", 0.3523, 0.6739, 0.9635], ["O", 0.6164, 0.3584, 0.8118], ["O", 0.6659, 0.1476, 0.6717], ["O", 0.5172, 0.7979, 0.7639], ["O", 0.2008, 0.8128, 0.7203], ["O", 0.0679, 0.9219, 0.8076], ["O", 0.5575, 0.5636, 0.7218], ["Al", 0.498, 0.8322, 0.9491], ["O", 0.6716, 0.6576, 0.6709], ["Al", 0.5387, 0.4376, 0.747], ["Al", 0.3551, 0.8316, 0.6376], ["Al", 0.6495, 0.1442, 0.6355], ["N", 0.4945, 0.4973, 0.6248], ["Al", 0.8908, 0.5245, 0.7572], ["Ba", 0.6965, 0.2738, 0.8911], ["Al", 0.3384, 0.5104, 0.6389], ["N", 0.3581, 0.02, 0.9074], ["Al", 0.4732, 0.2885, 0.8324], ["N", 0.3303, 0.1667, 0.6268], ["O", 0.8672, 0.0348, 0.6703], ["Al", 0.6624, 0.5171, 0.797], ["Al", 0.7878, 0.883, 0.874], ["O", 0.2069, 0.3636, 0.9622], ["Ba", 0.2559, 0.6132, 0.7164], ["N", 0.5129, 0.9805, 0.6231], ["N", 0.9634, 0.9836, 0.9621], ["O", 0.2602, 0.9871, 0.7644], ["Al", 0.494, 0.4355, 0.8911], ["O", 0.3486, 0.3001, 0.9118], ["Ba", 0.583, 0.0726, 0.7485], ["Al", 0.8029, 0.8389, 0.9477], ["Al", 0.2033, 0.5184, 0.9507], ["Al", 0.896, 0.0426, 0.7476], ["O", 0.7081, 0.307, 0.7132], ["N", 0.224, 0.6798, 0.7725], ["O", 0.0535, 0.5154, 0.9616], ["Al", 0.622, 0.7206, 0.7611], ["O", 0.7868, 0.0689, 0.7219], ["Al", 0.2949, 0.1335, 0.8931], ["Al", 0.8053, 0.6543, 0.8414], ["Al", 0.1256, 0.0133, 0.9485], ["O", 0.8597, 0.5218, 0.6724], ["Al", 0.8711, 0.4192, 0.6982], ["Al", 0.3753, 0.6525, 0.8942], ["Al", 0.1759, 0.8013, 0.7562], ["O", 0.1569, 0.3705, 0.6278], ["O", 0.1243, 0.321, 0.8683], ["N", 0.4473, 0.5586, 0.8782], ["Al", 0.5304, 0.6593, 0.8467], ["O", 0.8489, 0.5378, 0.8561], ["Al", 0.1074, 0.523, 0.7928], ["O", 0.4006, 0.2734, 0.7378], ["Al", 0.9531, 0.4647, 0.8486], ["Al", 0.8048, 0.1288, 0.6883], ["Al", 0.3595, 0.0025, 0.9444], ["Al", 0.1793, 0.9922, 0.6371], ["Al", 0.9223, 0.806, 0.7824], ["O", 0.4701, 0.2881, 0.8694], ["N", 0.874, 0.2876, 0.8357], ["O", 0.0599, 0.171, 0.8258], ["N", 0.8103, 0.8436, 0.7593], ["Al", 0.2077, 0.2554, 0.8477], ["O", 0.5176, 0.3476, 0.6749], ["Ba", 0.164, 0.1941, 0.6836], ["O", 0.1892, 0.4142, 0.7908], ["O", 0.8025, 0.6252, 0.6219], ["O", 0.693, 0.371, 0.9599], ["N", 0.4978, 0.4779, 0.9599], ["Al", 0.9561, 0.2003, 0.8501], ["O", 0.9606, 0.4646, 0.6234], ["O", 0.1563, 0.8345, 0.8544], ["Al", 0.0814, 0.3832, 0.8984], ["O", 0.894, 0.0688, 0.8753], ["O", 0.4136, 0.6392, 0.8167], ["Al", 0.6589, 0.4979, 0.9458], ["O", 0.6258, 0.5826, 0.8338], ["O", 0.1951, 0.0997, 0.8609], ["O", 0.9907, 0.7203, 0.7603], ["N", 0.6585, 0.3193, 0.6261], ["O", 0.987, 0.4573, 0.8852], ["O", 0.353, 0.3519, 0.8262], ["O", 0.9439, 0.3166, 0.6773], ["O", 0.7126, 0.4804, 0.7595], ["O", 0.2275, 0.5286, 0.9148], ["Al", 0.2346, 0.1336, 0.7473], ["O", 0.834, 0.661, 0.8045], ["Al", 0.0797, 0.2229, 0.7902], ["Al", 0.8206, 0.4879, 0.6379], ["O", 0.3852, 0.1095, 0.8196], ["O", 0.182, 0.8908, 0.959], ["Al", 0.2381, 0.7507, 0.8406], ["O", 0.2999, 0.1563, 0.9609], ["N", 0.0176, 0.9927, 0.6251], ["O", 0.4268, 0.0746, 0.7024], ["O", 0.6513, 0.833, 0.9625], ["O", 0.4701, 0.8192, 0.9129], ["O", 0.3399, 0.6643, 0.6244], ["Al", 0.5276, 0.5177, 0.6867], ["Al", 0.4899, 0.3227, 0.6373], ["Al", 0.8592, 0.983, 0.6367], ["O", 0.3263, 0.809, 0.6729], ["O", 0.3198, 0.7458, 0.8719], ["O", 0.2138, 0.1803, 0.7823], ["Al", 0.5047, 0.0384, 0.8253], ["O", 0.7986, 0.6758, 0.9578], ["O", 0.36, 0.4937, 0.6749], ["Al", 0.0692, 0.9239, 0.8462], ["Al", 0.3933, 0.7504, 0.7908], ["Al", 0.823, 0.2346, 0.7993], ["O", 0.2073, 0.8514, 0.6228], ["O", 0.5291, 0.0402, 0.8615], ["O", 0.6338, 0.8306, 0.8571]]}, "definitions": "The barrier for holes is the channel's valence edge less the insulator's, and that for electrons is the insulator's conduction edge less the channel's. By our own rule, the glass's valence edge passes over one filled level for every 20 anions, which in oxides usually puts it 0.2 to 0.7 eV under the highest, and with nitrogen can put it further. Its conduction edge passes over up to as many empty levels that are spread over fewer than ten atoms.", "run_times": ["r²SCAN and HSE06 on the channel's crystal (4 atoms): 11 s on 16 vCPUs (Intel Xeon).", "melt, quench and vibrations of the glass with PET-MAD, 6 runs (123 atoms): 1,304 to 2,643 s each on 4 vCPUs (AMD EPYC, Intel Xeon).", "r²SCAN relaxation of the glass in the DFT code, 6 runs (123 atoms): 203 to 426 s each on 16 vCPUs (AMD EPYC, Intel Xeon).", "levels of the glass in the DFT code, once with HSE06 and twice with dielectric-dependent PBE0, 6 runs (123 atoms): 145 to 244 s each on 16 vCPUs (AMD EPYC).", "melt and quench of the insulator on the channel with PET-MAD, 10 runs (308 atoms): 879 to 1,975 s each on 16 vCPUs (AMD EPYC, Intel Xeon).", "r²SCAN relaxation of the stack in the DFT code, 10 runs (398 atoms): 389 to 859 s each on 16 vCPUs (AMD EPYC, Intel Xeon)."]}